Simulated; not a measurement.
{"formula": "TlCuSbBr6", "space_group": "C2", "property": "magnetic ground state among collinear orders", "method": {"name": "r²SCAN+rVV10", "program": "dft", "known_error": "On insulators without a U in our tests, it told rightly whether a magnet has a net moment or is an antiferromagnet in 124 of 135, missed measured ordered moments by 0.4 μB on average, and gave an order to 9 of 22 that really have none. Its competing phases and elements may have used any of our builds. Put on one zero, their energies agreed within 0.13 meV per atom in nine of ten, but about one magnetic run in fifty ended in another state."}, "notes": ["The moments are spins alone, and a site's is that within a sphere whose radius is about 0.4 of its atom's shortest bond.", "A label such as Br1 counts that element's sites, in the structure's order.", "The values with spin–orbit coupling rest on a further run, with no atom moved and the spins started along c. All the others leave it out.", "r²SCAN binds monovalent Cu in halides too weakly against divalent Cu and the metal, by 0.3 to 0.5 eV for each Cu atom in our tests against measurement. So it makes the real CuCl, CuBr and CuI unstable, and halides with less Cu too stable.", "Without a U, the gap in r²SCAN+rVV10 of a compound with moments on an open d shell can be several times too narrow."], "caution": "Some of these results are doubtful; see the notes after them.", "values": {"magnetic_order": "antiferromagnetic", "kind_of_order_is_decided_in_this_method": true, "net_moment_μB_per_formula_unit": 0.0, "site_moments_μB": {"Cu": [0.48, -0.48], "Br1": [0.08, -0.08], "Br3": [0.07, -0.07]}, "with_spin_orbit": {"sizes_of_spin_moments_μB": {"Cu": 0.48}}, "without_it_on_the_same_k_points": {"sizes_of_spin_moments_μB": {"Cu": 0.48}}, "list_of_orders": [{"order": "the ground state's order (spins opposed in all of the Cu–Cu pairs at 6.89 Å and none at 6.94 Å)", "energy_meV_per_magnetic_atom": -3.7}, {"order": "spins opposed in none of the Cu–Cu pairs at 6.89 Å and half at 6.94 Å", "energy_meV_per_magnetic_atom": -3.6}, {"order": "spins opposed in all of the Cu–Cu pairs at 6.89 Å and all at 6.94 Å", "energy_meV_per_magnetic_atom": -3.2}, {"order": "parallel spins", "energy_meV_per_magnetic_atom": 0}]}, "structure": {"cell": {"a": 7.27, "b": 11.814, "c": 6.897, "beta": 95.52}, "sites": [["Tl", "2a", 0, 0, 0], ["Cu", "2b", 0, 0.6811, 0.5], ["Sb", "2b", 0, 0.3376, 0.5], ["Br", "4c", 0.1235, 0.5379, 0.7312], ["Br", "4c", 0.1812, 0.1953, 0.7542], ["Br", "4c", 0.1755, 0.8272, 0.6955]], "relaxed_in": "r²SCAN+rVV10", "starting_structure": "a calculated one from the Alexandria database"}, "ground_state": {"method": "r²SCAN+rVV10", "program": "dft", "energy_above_hull_meV_per_atom": 59}, "notes_on_the_results": {"notes": ["By their coarse meshes of k-points, the list's energies can be several meV off.", "Spins are opposed in all of the Cu–Cu pairs at 6.90 Å and in none at 6.94 Å. The spins form alternating (001) layers, 6.9 Å apart. With its spins parallel, the net moment is 1.00 μB per formula unit, which counts the spin outside the spheres too.", "This is the lowest state found from seven collinear starts. The list's distances and energies, per Cu, are from rougher runs with fewer k-points, on the structure relaxed from parallel spins. With the two compared states relaxed and with the full k-points, this state lies 3.9 meV per Cu below parallel spins. The list leaves out further states, from +1.3 up."]}}